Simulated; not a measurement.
{"formula": "Ca6Zn2Al", "space_group": "Immm", "property": "electric field gradients and quadrupole couplings", "method": {"name": "r²SCAN", "program": "dft", "known_error": "These runs use the DFT code's usual PAW data, as the ground state did."}, "notes": ["The gradients are for atoms at rest. Vzz is the tensor's principal value of largest size. A coupling is the size of eQVzz/h, for the isotope's tabulated quadrupole moment Q (Stone, IAEA, INDC(NDS)-0833, 2021). A site's number counts its element's sites in the structure's order.", "The gradients are those of the magnetic state, whose order, uneven filling of the orbitals or slight distortion can give a site a gradient or an asymmetry that the structure's symmetry forbids. Where it makes a site's atoms differ, the largest is given. An NQR line leaves out the hyperfine field of that order, which would split it.", "The remaining notes are on the crystal's structure and ground state.", "r²SCAN can give a metal moments that are too large, or that the real one lacks, and can choose the wrong order."], "caution": "Some of these results are doubtful; see the notes after them.", "structure": {"cell": {"a": 9.946, "b": 10.254, "c": 10.916}, "sites": [["Ca", "8l", 0, 0.3152, 0.2503], ["Ca", "8m", 0.1905, 0, 0.1629], ["Ca", "8n", 0.2813, 0.3214, 0], ["Zn", "4g", 0, 0.1866, 0], ["Zn", "4i", 0, 0, 0.3822], ["Al", "2b", 0, 0.5, 0.5], ["Al", "2d", 0.5, 0, 0.5]], "relaxed_in": "r²SCAN", "starting_structure": "a calculated one from the Alexandria database"}, "values": {"sites": {"Ca1": {"Vzz_1e21_V_per_m2": 2.72, "asymmetry": 0.73, "isotope": "43Ca", "quadrupole_coupling_size_MHz": 2.69, "highest_NQR_line_MHz": 0.543}, "Ca2": {"Vzz_1e21_V_per_m2": 1.21, "asymmetry": 0.88, "isotope": "43Ca", "quadrupole_coupling_size_MHz": 1.19, "highest_NQR_line_MHz": 0.234}, "Ca3": {"Vzz_1e21_V_per_m2": -2.32, "asymmetry": 0.54, "isotope": "43Ca", "quadrupole_coupling_size_MHz": 2.29, "highest_NQR_line_MHz": 0.476}, "Zn1": {"Vzz_1e21_V_per_m2": -2.77, "asymmetry": 0.52, "isotope": "67Zn", "quadrupole_coupling_size_MHz": 8.18, "highest_NQR_line_MHz": 2.34}, "Zn2": {"Vzz_1e21_V_per_m2": 2.26, "asymmetry": 0.14, "isotope": "67Zn", "quadrupole_coupling_size_MHz": 6.67, "highest_NQR_line_MHz": 1.99}, "Al1": {"Vzz_1e21_V_per_m2": -1.52, "asymmetry": 0.16, "Vzz_axis": "along c", "isotope": "27Al", "quadrupole_coupling_size_MHz": 5.38, "highest_NQR_line_MHz": 1.61}, "Al2": {"Vzz_1e21_V_per_m2": 0.53, "asymmetry": 0.36, "Vzz_axis": "along b (towards a neighbouring Zn)", "isotope": "27Al", "quadrupole_coupling_size_MHz": 1.89, "highest_NQR_line_MHz": 0.554}}}, "ground_state": {"method": "r²SCAN", "program": "dft", "energy_above_hull_meV_per_atom": 19, "magnetic_order": "ferromagnetic", "kind_of_order_is_decided_in_this_method": false}, "notes_on_the_results": {"notes": ["At Ca1, Ca2, Ca3, Zn1 and Zn2, a coarser mesh of k-points may change the gradient by up to a quarter, or by 0.04 × 10²¹ V/m² where it is small.", "Where the asymmetry is near 1, Vzz's sign and axis say little.", "The remaining notes are on the crystal's structure and ground state.", "The magnetic order is undecided, since no order with opposed spins was tried."]}, "run_times": {"this_property": ["r²SCAN single point with electric field gradients (18 atoms, 7×7×7 k-mesh, spin-polarised): 5.7 min on 16 vCPUs (Intel Xeon).", "r²SCAN single point with electric field gradients on a coarser k-mesh as a check (18 atoms, 192 k-points, spin-polarised): 2.6 min on 16 vCPUs (Intel Xeon).", "Together these used 2.2 vCPU-hours."]}}